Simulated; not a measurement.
{"formula": "ZrTi2Ga4", "space_group": "I4/mmm", "property": "surface energy and work function", "of": {"face": "(1 0 0)", "termination": "2 Ga, with ZrTi2 at 1.27 Å beneath it as cut"}, "method": {"name": "r²SCAN on a slab", "program": "dft", "known_error": "In our r²SCAN tests, work functions were 0.2 eV too low on average and up to 0.7 (37 faces of 16 crystals), and five elements' mean surface energies within 21% of measurement; compounds' are untested."}, "notes": ["The surface stress is rough: in our test on one face of a metal, it went from 0.8 to 1.9 N/m with the mesh and the thickness.", "The cut breaks 22.5 Ti–Ga (2.73 Å), 11.3 Ga–Ga (2.90 Å), 11.3 Zr–Ga (2.81 Å) and 11.3 Zr–Ti (3.53 Å) bonds per nm², for the two new faces together.", "The slab is bare and stoichiometric. A learned potential (PET-OMat) chose its cut and starting positions, from which r²SCAN relaxed it. A reconstruction may have been missed, and no other thickness was tried."], "values": {"surface_energy_J_per_m2": 1.9, "work_function_eV": 4.67, "tensile_surface_stress_averaged_over_directions_N_per_m": 3.1, "outer_atoms_move_out_from_slab_middle_A": {"Ga": -0.02}}, "structure": {"cell": {"a": 6.524, "c": 5.438}, "sites": [["Zr", "2a", 0, 0, 0], ["Ti", "4d", 0, 0.5, 0.25], ["Ga", "8h", 0.3051, 0.3051, 0]], "relaxed_in": "r²SCAN", "starting_structure": "a calculated one from the Materials Project", "slab": {"atoms": 28, "thickness_A": 13.0, "surface_cell": {"a": 5.44, "b": 6.52, "gamma": 90.0}}}, "ground_state": {"method": "r²SCAN", "program": "dft", "energy_above_hull_meV_per_atom": 0, "magnetic_order": "none"}, "run_times": {"this_property": ["The learned potential PET-OMat, first guess at the structure, which DFT may not use (7 atoms): 11 s on 4 vCPUs (AMD EPYC).", "The learned potential PET-OMat, screening and relaxations of candidate slabs, 3 runs (at most 112 atoms): from 39 s (1 face) to 1.9 min (12 faces) on 16 vCPUs, summing to 3.4 min.", "r²SCAN relaxation in a fixed cell, 3 runs (cell with vacuum, 5 steps): from 21 s (28 atoms, 49 k-points) to 43 s (28 atoms, 42 k-points) on 16 vCPUs (AMD EPYC), summing to 88 s.", "r²SCAN single point, 3 runs (cell with vacuum): from 26 s (21 atoms, 121 k-points) to 40 s (28 atoms, 121 k-points) on 16 vCPUs (AMD EPYC), summing to 96 s.", "r²SCAN single point, 3 runs (7 atoms): from 43 s (1,800 k-points) to 46 s (1,936 k-points) on 4 vCPUs (AMD EPYC), summing to 2.2 min.", "Together these used 1.9 vCPU-hours.", "These runs were for 3 cuts of its faces together."]}}